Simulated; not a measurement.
{"formula": "HoFeSi", "space_group": "P4/nmm", "property": "electric field gradients and quadrupole couplings", "method": {"name": "r²SCAN", "program": "our DFT code", "known_error": "In our tests on 74 crystals, none a known magnet or with a U, 83 quadrupole couplings lay typically 10% from the measured ones, but small ones can be far off, and in four salts with nearly degenerate d orbitals Fe's Mössbauer splittings were mostly 1.6 to 3 times too large."}, "notes": ["The gradients are for atoms at rest. Vzz is the tensor's principal value of largest size.", "The gradients are those of the magnetic state, whose order, uneven filling of the orbitals or slight distortion can give a site a gradient or an asymmetry that the structure's symmetry forbids. Where it makes a site's atoms differ, the largest is given.", "In our tests on five metals of lanthanides with 4f in the core, each relaxed in both codes, our DFT code's and VASP's gradients at atoms other than the lanthanide and Pt differed by up to a quarter, and small ones and their asymmetries by more.", "The remaining notes are on the crystal's structure and ground state.", "Ho is calculated as trivalent, with its 4f electrons held in the core, so their moment and levels are left out. Its PAW file is pslibrary's, regenerated with an added f projector that was set by agreement with VASP.", "r²SCAN puts the magnetic metals Cr, Fe and Co too low in energy beside many of their compounds, so one that has been made can seem unstable, most of all where that element is among its competing phases.", "r²SCAN can give a metal moments that are too large, or that the real one lacks, and can choose the wrong order."], "caution": "Some of these results are doubtful; see the notes after them.", "values": {"sites": {"Ho": {"Vzz_1e21_V_per_m2": null}, "Fe": {"Vzz_1e21_V_per_m2": -1.04, "asymmetry": 0.0, "Vzz_axis": "along c"}, "Si": {"Vzz_1e21_V_per_m2": 0.88, "asymmetry": 0.0}}}, "structure": {"origin_choice": 2, "cell": {"a": 3.913, "c": 7.06}, "sites": [["Ho", "2c", 0.25, 0.25, 0.334], ["Fe", "2a", 0.75, 0.25, 0], ["Si", "2c", 0.25, 0.25, 0.7822]], "relaxed_in": "r²SCAN", "starting_structure": "a calculated one from the Materials Project"}, "ground_state": {"method": "r²SCAN", "program": "our DFT code", "energy_above_hull_meV_per_atom": 43, "magnetic_order_without_4f_moments": "ferromagnetic"}, "notes_on_the_results": {"notes": ["In 10²¹ V/m², Vzz comes out as −1.88 (asymmetry 0.00) at Ho. That isn't given as a value, since the 4f electrons are frozen as a round shell, which leaves out their own gradient.", "By Löwdin's projections, Fe's d orbitals hold 6.70 electrons, and dxy + dx²−y² − (dxz + dyz)/2 − dz² is −0.04, with z along the axis of Vzz. These counts move charge from anions to cations, so they compare only between sites with like neighbours, and to about 0.03 electron. A positive imbalance makes Vzz more positive, but uneven p orbitals, which aren't counted, often outweigh it.", "At Si, a coarser mesh of k-points may change the gradient by up to a quarter, or by 0.04 × 10²¹ V/m² where it is small.", "The remaining notes are on the crystal's structure and ground state.", "Learned potentials relaxed some other structures of this formula and put them higher, and DFT didn't calculate them, so one may still be lower."]}, "run_times": {"this_property": ["Our DFT code, r²SCAN single point with electric field gradients, 2 runs (6 atoms, spin-polarised): 23 s (1,728 k-points) and 36 s (3,600 k-points) on 16 vCPUs (AMD EPYC).", "Our DFT code, r²SCAN single point (6 atoms, 810 k-points, spin-polarised): 49 s on 4 vCPUs (AMD EPYC).", "Together these used 19 vCPU-minutes."]}}